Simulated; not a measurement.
{"formula": "YCu8Zn4", "space_group": "I4/mmm", "property": "Bader charges", "method": {"name": "r²SCAN, with Bader's analysis of the density", "program": "our DFT code", "known_error": "In our tests on over 100 crystals, our DFT code's and VASP's mean charges of an element differed by 0.01 e in the median, and by about 0.3 e at most, in perchlorates, where our DFT code's match a calculation with all the electrons."}, "notes": ["Sites are numbered by element in the order of the structure's list, and are given only where an element's atoms differ by 0.05 e or more.", "A Bader charge is not an oxidation state: in a salt it's usually smaller, and in an alloy it also counts how the atoms share the space.", "Our own script averages the atoms' charges, and gives any maximum of the density on a bond between two like atoms of a non-metal or metalloid to those atoms.", "Electrons between the atoms, as in an electride, count as an atom's unless the density has a maximum there."], "structure": {"cell": {"a": 8.535, "c": 4.831}, "sites": [["Y", "2a", 0, 0, 0], ["Cu", "8i", 0.357, 0, 0], ["Cu", "8j", 0.2781, 0.5, 0], ["Zn", "8f", 0.25, 0.25, 0.25]], "relaxed_in": "r²SCAN", "starting_structure": "a calculated one from the Alexandria database"}, "values": {"mean_charges_e": {"Y": 1.76, "Cu": -0.21, "Zn": -0.02}, "charges_of_unlike_sites_e": {"Cu1": -0.13, "Cu2": -0.29}, "mean_basin_volumes_Å3": {"Y": 14.9, "Cu": 13.7, "Zn": 12.8}}, "ground_state": {"method": "r²SCAN", "program": "our DFT code", "energy_above_hull_meV_per_atom": 43, "magnetic_order": "none"}, "run_times": {"this_property": ["Our DFT code, r²SCAN single point with Bader charges (13 atoms, 500 k-points): 38 s on 4 vCPUs (Intel Xeon)."]}}